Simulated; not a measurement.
{"formula": "Cd4SeS3", "space_group": "Pmn2_1", "property": "point defect", "of": {"defect": "S vacancy", "site": ["S", "4b", 0.2491, 0.3342, 0.1104]}, "method": {"name": "r²SCAN+rVV10 supercell at one k-point, searched from several starting structures in PBEsol, corrected for its size, and set against HSE06's band edges", "program": "VASP 6.6.1, with our DFT code for the band edges and the permittivity, and pydefect 0.10.1 for the correction", "known_error": "Seven anion vacancies' levels were 0.6 eV from measured ones on average; formation energies were 0.5 eV off for Schottky and Frenkel pairs, nearly all in halides, and a like calculation of neutral oxygen vacancies was 0.8 eV off."}, "notes": ["The remaining notes are on the crystal's structure and ground state.", "The gap in r²SCAN+rVV10 is typically 20 to 30% too narrow, by our tests."], "caution": "Some of these results are doubtful; see the notes after them.", "structure": {"cell": {"a": 8.371, "b": 7.25, "c": 6.812}, "sites": [["Cd", "2a", 0, 0.163, 0], ["Cd", "2a", 0, 0.8217, 0.4838], ["Cd", "4b", 0.2439, 0.6624, 0.9828], ["Se", "2a", 0, 0.1649, 0.6116], ["S", "2a", 0, 0.8295, 0.1113], ["S", "4b", 0.2491, 0.3342, 0.1104]], "relaxed_in": "r²SCAN+rVV10", "starting_structure": "a calculated one from the Alexandria database"}, "values": {"host_band_gap_eV": 2.04, "stable_charges": [2, 0], "further_charges_may_be_stable": true, "transition_levels": [{"charges": "+2/0", "above_valence_band_eV": 0.99, "below_conduction_band_eV": 1.06}], "formation_energy_with_fermi_level_at_valence_band_top_eV": {"+2": -0.75, "+1": 0.7, "0": 1.23}, "formation_energy_with_fermi_level_in_mid_gap_eV": 1.23, "growth_for_these_energies": {"favours_the_defect": "most", "chemical_potentials_from_elements_at_0_K_eV": {"S": -1.57}, "in_equilibrium_with": ["elemental Cd", "solid CdS from the Materials Project"]}, "opposite_growth": {"chemical_potentials_from_elements_at_0_K_eV": {"S": -0.12}, "in_equilibrium_with": ["elemental Se", "solid CdS from the Materials Project", "solid CdSe from the Materials Project"], "adds_to_formation_energy_eV": 1.45}, "capture_of_a_carrier": {"charge_before": 1, "captures": "hole", "zero_phonon_line_eV": 1.45, "relaxation_energy_eV": 1.23, "mean_phonon_energy_meV": 10, "huang_rhys_factor": 119.5, "classical_barrier_to_nonradiative_capture_eV": 0.01, "emission_peak_if_radiative_eV": null, "emission_width_at_300_K_eV": null}}, "ground_state": {"method": "r²SCAN+rVV10", "program": "our DFT code", "energy_above_hull_meV_per_atom": 2, "magnetic_order": "none"}, "notes_on_the_results": {"notes": ["Charges from +2 to 0 were calculated, in a supercell of 48 atoms whose images lie 9.9 Å apart. There, at one mean-value k-point, away from Γ, VASP relaxed eight defect structures with PBEsol, and then, with r²SCAN+rVV10, the best at each charge that the defect held. A relaxation stops, often at its first step in the second functional, once it is predicted to gain under 4 meV more in the first or 8 meV in the second, and that gain is counted. One that runs out of steps may have up to 50 meV left. The size correction (after Kumagai and Oba) uses a static permittivity of 8.8 to 9.4 by axis. Of two sites it is on the one that is lowest at a charge of +2, by 0.07 eV in PBEsol. Its other charges were started only there, and on another site its levels may differ.", "Aligned by the mean electrostatic potential, HSE06's valence-band top lies 0.34 eV below r²SCAN+rVV10's, and its conduction-band bottom 0.26 eV above r²SCAN+rVV10's, whose gap is 1.45 eV with the supercell's settings. Unless it is said below, a deep level stays put while those edges move, so its depth changes by that edge's shift.", "The level (+2/0) takes more than one electron at once (negative U), and there the charge +1 lies 0.46 eV higher.", "At a charge of +2, its 4 nearest Cd (at first 2.54 Å away) move about 0.65 Å outwards. At a charge of 0, its 4 nearest Cd (at first 2.54 Å away) move by up to 0.4 Å outwards and 0.6 Å inwards.", "These energies put the crystal 2 meV per atom above its competing phases of other formulas, which is within the functional's error, so it is taken as level with them, which narrows the chemical potentials' range or fixes them.", "At a charge of +1 the defect can capture a hole from the valence-band top, which frees 1.45 eV. The atoms then move, by 14.8 amu^½ Å in mass-weighted distance, and give 1.23 eV to phonons, so the emission peaks at 0.22 eV. Of that relaxation, 0.12 eV is the correction for the cell's size, mostly for the ions' polarisation beyond it. The motion and its forces are only those within the cell. By the forces that set off that motion, the phonons' mean energy is 10 meV, and so the Huang–Rhys factor is 119. That makes the band 0.27 eV wide at half its height in the cold, and 0.60 eV at 300 K. The two states' parabolas cross 0.01 eV up, which is the classical barrier to capture without light. Any error in HSE06's gap passes into these energies. This capture is at the level (+2/+1), 1.45 eV above the valence-band top and 0.60 eV below the conduction-band bottom. That isn't among the levels above, since the state at a charge of +1 misses being stable by 0.46 eV where it comes nearest. In that state, with one unpaired electron and 51% of the atoms' spin on two Cd and one Se, its 4 nearest Cd (at first 2.54 Å away) move by up to 0.6 Å outwards and 0.3 Å inwards. Stiff modes rule the phonons' mean energy, so the Huang–Rhys factor is a lower bound. By these energies so much of what the capture frees goes to phonons that it would hardly give light, so its peak and width are only for information. In our tests in GaN, this method's emission peaks were 0.15 to 0.9 eV too low.", "No run was made at a negative charge, since the search stops where PBEsol shows no level of the defect's own for more electrons, so such a state isn't ruled out.", "With the Fermi level less than 0.37 eV above the valence-band top its energy is below zero, so it would form until it had pushed the Fermi level back."]}, "run_times": {"this_property": ["Our DFT code, r²SCAN single point, 2 runs (16 atoms): 15 s (24 k-points) and 40 s (96 k-points) on 4 vCPUs (AMD EPYC).", "Our DFT code, r²SCAN single point with band energies (16 atoms, 24 k-points, bands at 72 k-points): 18 s on 16 vCPUs (AMD EPYC).", "Our DFT code, r²SCAN single point with band energies (16 atoms, 24 k-points, bands at 5 k-points): 21 s on 4 vCPUs (AMD EPYC).", "Our DFT code, HSE06 single point (16 atoms, 36 k-points): 2.8 min on 16 vCPUs (AMD EPYC).", "Our DFT code, r²SCAN single point with band energies (16 atoms, 54 k-points, bands at 4 k-points): 33 s on 4 vCPUs (Intel Xeon Platinum 8259CL).", "Our DFT code, r²SCAN DFPT Γ-point phonons, permittivity and Born charges with their ground state (16 atoms, 36 k-points, 100-point k-mesh for the density and further k-points of its own for the field's response): 7.2 min on 4 vCPUs (Intel Xeon 6975P-C).", "pydefect, finite-size charge corrections, 12 runs: 2 to 5 s each on 4 vCPUs, summing to 30 s.", "Its runs, timed or not, include those on the perfect crystal, and any on an element, but not those behind its hull of competing phases."]}}